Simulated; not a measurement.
{"formula": "PdPtS4", "space_group": "C2/m", "property": "relaxed structure and formation energy", "method": {"name": "r²SCAN+rVV10", "program": "dft", "known_error": "On layered crystals in our tests, it missed measured formation enthalpies by 0.08 eV per atom and volumes by 1.9% on average. Its competing phases and elements may have used any of our builds. Put on one zero, their energies agreed within 0.13 meV per atom in nine of ten, but about one magnetic run in fifty ended in another state."}, "notes": ["The values with spin–orbit coupling rest on a further run, with no atom moved. All the others leave it out.", "The hull is built from a list of measured and predicted phases of these elements, in the same method. Most of those were relaxed by a learned potential and then loosely by DFT, which in a few left the potential's cell as it was.", "In our tests the cohesive energies of 22 transition metals missed by 0.4 eV per atom on average, and a compound carries its elements' errors in proportion.", "A label such as S1 counts that element's sites, in the structure's order.", "The formation energy is relative to fcc Pd (ferromagnetic in r²SCAN+rVV10, unlike the real metal; the moments lower that metal by about 10 meV per Pd atom), fcc Pt and orthorhombic S₈.", "Our list of phases has no other structure of this formula, so none was compared."], "caution": "Some of these results are doubtful; see the notes after them.", "values": {"formation_energy_eV_per_atom": -0.335, "energy_above_hull_meV_per_atom": 58, "cohesive_energy_eV_per_atom": 4.15, "band_gap_eV": 0.67, "gap_is_direct": false, "least_direct_gap_eV": 0.95, "density_g_per_cm3": 6.04, "volume_Å3_per_atom": 19.7, "magnetic_order": "none", "formation_energy_with_spin_orbit_eV_per_atom": -0.337, "band_gap_with_spin_orbit_eV": 0.68, "least_direct_gap_with_spin_orbit_eV": 0.95, "dimensions_of_bonding": 2, "is_polar": false, "nearest_neighbours_Å": {"Pt–S": 2.38, "Pd–S": 2.39}, "neighbours": {"Pd": "6 S at 2.39 Å [PdS₆ octahedron, angles 85 to 95°]", "Pt": "6 S at 2.38 Å [PtS₆ octahedron, angles 85 to 95°]", "S1": "2 Pt at 2.38 Å and 1 Pd at 2.39 Å", "S2": "1 Pt at 2.38 Å and 2 Pd at 2.39 Å"}, "shortest_distances_of_other_pairs_Å": {"Pd–Pt": 3.52, "Pd–Pd": 3.52, "Pt–Pt": 3.52}, "lowest_mixture_of_other_formulas": [{"formula": "PdS2", "space_group": "Pbca", "share_of_atoms": 0.5, "formation_energy_eV_per_atom": -0.343, "structure_is_from": "the Materials Project"}, {"formula": "PtS2", "space_group": "P-3m1", "share_of_atoms": 0.5, "formation_energy_eV_per_atom": -0.444, "structure_is_from": "the Materials Project"}], "energy_above_that_mixture_meV_per_atom": 58}, "structure": {"cell": {"a": 11.218, "b": 3.518, "c": 6.09, "beta": 100.44}, "sites": [["Pd", "2a", 0, 0, 0], ["Pt", "2d", 0, 0.5, 0.5], ["S", "4i", 0.1134, 0, 0.372], ["S", "4i", 0.3864, 0, 0.1294]], "relaxed_in": "r²SCAN+rVV10", "before_relaxation": {"source": "a calculated one from the Alexandria database", "space_group": "C2/m", "cell": {"a": 12.174, "b": 3.569, "c": 6.182, "beta": 98.89}, "sites": [["Pd", "2a", 0, 0, 0], ["Pt", "2d", 0, 0.5, 0.5], ["S", "4i", 0.1027, 0, 0.3657], ["S", "4i", 0.3971, 0, 0.1364]]}}, "notes_on_the_results": {"notes": ["DFT reaches this structure both by itself and after a learned potential has taken the relaxation's first steps. No distortion of lower symmetry was looked for, except any that an order of spins or orbitals brings, so the crystal may be unstable against one.", "With a gap as narrow as this crystal's, r²SCAN+rVV10 can put the wrong valley lowest, as it does in Ge.", "Through its 6 S, Pd shares edges with 2 Pd and 4 Pt. Through its 6 S, Pt shares edges with 4 Pd and 2 Pt.", "The strongest bonds, judged by their lengths, form layers, and the shortest contact between those is S–S at 3.63 Å.", "No moments survive from a start with parallel spins.", "The band gap is indirect, from a point near k = (0.05, 0.03, −0.2) to a point near k = (0, 0.5, 0). The least direct gap lies at a point near k = (0.43, 0, −0.54). Here k is in the reciprocal axes of the conventional cell.", "At its size, the gap in r²SCAN+rVV10 is typically 20 to 40% too narrow, by our tests, and can be under half the real one."]}, "run_times": {"relaxation_and_ground_state": ["The learned potential PET-MAD, first guess at the structure, which DFT may not use (6 atoms): 13 s on 4 vCPUs (AMD EPYC).", "r²SCAN+rVV10 single point, 5 runs (6 atoms): from 8 s (108 k-points) to 17 s (384 k-points) on 4 vCPUs (AMD EPYC), summing to 64 s.", "r²SCAN+rVV10 relaxation, 2 runs (6 atoms): 10 s (160 k-points, 7 steps) and 11 s (384 k-points, 4 steps) on 16 vCPUs (AMD EPYC).", "r²SCAN+rVV10 relaxation, 2 runs (6 atoms, 80 k-points): 15 s (7 steps) and 16 s (6 steps) on 4 vCPUs (AMD EPYC).", "r²SCAN+rVV10 single point with band energies (6 atoms, 200 k-points, bands at 285 k-points): 9 s on 16 vCPUs (AMD EPYC).", "r²SCAN+rVV10 single point with band energies, 2 runs (6 atoms, 200 k-points): 10 s (bands at 47 k-points) and 11 s (bands at 27 k-points) on 4 vCPUs (AMD EPYC).", "r²SCAN+rVV10+SOC single point with band energies (6 atoms, 108 k-points, bands at 14 k-points): 7 s on 16 vCPUs (AMD EPYC).", "Together these used 18 vCPU-minutes."]}}